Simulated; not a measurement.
{"formula": "Au4ZnGa2", "space_group": "R-3m", "property": "Mössbauer parameters", "of": {"nucleus": "197Au"}, "method": {"name": "r²SCAN", "program": "dft", "known_error": "Those of linear gold(I) were 11 to 38% too small, and those of square-planar gold(III) up to 1.9 mm/s off, most of all where the measured one is near zero."}, "notes": ["Spin–orbit coupling is left out, which can move the gradients at and beside Au. In our tests it moved some heavy elements' by next to nothing, and Bi's in Bi₂Se₃ by over half."], "values": {"sites": {"Au1": {"isomer_shift_mm_per_s": null, "quadrupole_splitting_mm_per_s": -0.49, "Vzz_1e21_V_per_m2": -4.6, "asymmetry": 0, "Vzz_axis": "along c (along its bonds to Ga and Zn)"}, "Au2": {"isomer_shift_mm_per_s": null, "quadrupole_splitting_mm_per_s": 0.57, "Vzz_1e21_V_per_m2": 5.42, "asymmetry": 0, "Vzz_axis": "along c (towards a neighbouring Ga)"}}}, "structure": {"cell": {"a": 4.407, "c": 21.755}, "sites": [["Au", "6c", 0, 0, 0.1244], ["Au", "6c", 0, 0, 0.3763], ["Zn", "3a", 0, 0, 0], ["Ga", "6c", 0, 0, 0.244]], "relaxed_in": "r²SCAN", "starting_structure": "a calculated one from the Alexandria database"}, "ground_state": {"method": "r²SCAN", "program": "dft", "energy_above_hull_meV_per_atom": 74, "magnetic_order": "none"}, "notes_on_the_results": {"notes": ["The parameters are for atoms at rest. Velocities are for the γ ray of 77.3 keV. The splitting has the sign of eQVzz, for the ground level's tabulated quadrupole moment Q of +547 mb (Stone, IAEA, INDC(NDS)-0833, 2021). A site's number counts its element's sites in the structure's order.", "At Au1 the isomer shift comes out as +1.91 mm/s.", "At Au2 the isomer shift comes out as +2.12 mm/s.", "By Löwdin's projections in the DFT code, Au1's d orbitals hold 9.67 electrons, and dxy + dx²−y² − (dxz + dyz)/2 − dz² is +0.02, with z along the axis of Vzz; Au2's d orbitals hold 9.69 electrons, and dxy + dx²−y² − (dxz + dyz)/2 − dz² is −0.03, with z along the axis of Vzz. These counts move charge from anions to cations, so they compare only between sites with like neighbours, and to about 0.03 electron. A positive imbalance makes Vzz more positive, but uneven p orbitals, which aren't counted, often outweigh it.", "The isomer shift is against a source in Pt, from the density at the nucleus by a straight line that is fitted to the measured shifts of 12 sites. It misses those by nearly a fifth of their range, so the shift isn't given as a value."]}, "run_times": {"this_property": ["r²SCAN single point with electric field gradients (7 atoms, 4,000 k-points): 63 s on 4 vCPUs (Intel Xeon).", "r²SCAN single point with electric field gradients on a coarser k-mesh as a check (7 atoms, 1,728 k-points): 43 s on 4 vCPUs (Intel Xeon).", "r²SCAN single point (7 atoms, 864 k-points): 21 s on 4 vCPUs (AMD EPYC).", "Together these used 8.5 vCPU-minutes."]}}